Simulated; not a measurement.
{"formula": "LaB3O6", "space_group": "C2/c", "property": "Seebeck coefficient against doping and temperature", "of": {"carriers": "holes"}, "method": {"name": "Boltzmann equation at a constant relaxation time, on HSE06's bands with spin–orbit coupling, as our own script fitted them to its levels and r²SCAN's", "program": "The DFT code and BoltzTraP2 26.3.1"}, "notes": ["BoltzTraP2 interpolated the bands from 304 k-points that symmetry leaves distinct, and misses further points near the edges by about 1 meV.", "Each mass is that of one parabolic band with as many holes and the same conductivity or Seebeck coefficient.", "While one sign of carrier conducts, the coefficient depends on how the relaxation time changes with energy, and not on its length. The second set of values has scattering in proportion to the density of states, which in doped crystals missed measurements by more, nearly always falling short, and sometimes had the wrong sign.", "Doping only moves the Fermi level in the static crystal's bands, which is crude at 10²¹ per cm³. Phonon drag and polarons are left out, and whether the crystal can be so doped or so heated isn't calculated.", "The remaining notes are on the crystal's structure and ground state.", "The gap in r²SCAN is typically 20 to 30% too narrow, by our tests."], "caution": "Some of these results are doubtful; see the notes after them.", "structure": {"cell": {"a": 9.943, "b": 8.177, "c": 6.515, "beta": 127.09}, "sites": [["La", "4e", 0, 0.1994, 0.25], ["B", "4e", 0, 0.7784, 0.25], ["B", "8f", 0.2264, 0.4304, 0.08], ["O", "8f", 0.1029, 0.3123, 0.9893], ["O", "8f", 0.1062, 0.1142, 0.7163], ["O", "8f", 0.2012, 0.4162, 0.4957]], "relaxed_in": "r²SCAN", "starting_structure": "a measured one from the Crystallography Open Database"}, "values": {"net_doping_per_cm3": [1e+18, 1e+19, 1e+20, 1e+21], "seebeck_coefficient_microvolt_per_K": {"300 K": [726, 527, 331, 143], "600 K": [784, 586, 387, 188], "900 K": [808, 610, 411, 211]}, "seebeck_coefficient_with_scattering_by_density_of_states_microvolt_per_K": {"300 K": [677, 479, 288, 137], "600 K": [781, 583, 386, 196], "900 K": [810, 612, 414, 215]}, "seebeck_coefficient_by_axis_microvolt_per_K": {"best conducting": {"300 K": [736, 538, 341, 151], "600 K": [789, 591, 392, 192], "900 K": [807, 609, 410, 208]}, "second": {"300 K": [674, 476, 282, 78], "600 K": [764, 566, 369, 186], "900 K": [850, 652, 455, 272]}, "third": {"300 K": [679, 480, 279, 95], "600 K": [720, 521, 322, 117], "900 K": [758, 560, 361, 164]}}, "conductivity_over_relaxation_time_1e18_per_ohm_m_s": {"300 K": [0.0098, 0.098, 0.97, 8.9], "600 K": [0.0083, 0.083, 0.83, 7.9], "900 K": [0.0074, 0.074, 0.73, 7.0]}, "conductivity_over_relaxation_time_by_axis_1e18_per_ohm_m_s": {"best conducting": {"300 K": [0.024, 0.24, 2.4, 23], "600 K": [0.022, 0.22, 2.2, 21], "900 K": [0.02, 0.2, 2.0, 19]}, "second": {"300 K": [0.0026, 0.025, 0.25, 1.7], "600 K": [0.0015, 0.015, 0.15, 1.3], "900 K": [0.0014, 0.014, 0.14, 1.4]}, "third": {"300 K": [0.0025, 0.025, 0.24, 1.7], "600 K": [0.0014, 0.014, 0.13, 1.0], "900 K": [0.00091, 0.0091, 0.089, 0.74]}}, "fermi_level_below_the_valence_band_top_eV": {"300 K": [-0.15, -0.09, -0.03, 0.04], "600 K": [-0.36, -0.24, -0.12, 0.01], "900 K": [-0.58, -0.41, -0.23, -0.03]}, "conductivity_mass_in_electron_masses": {"300 K": [2.9, 2.9, 2.9, 3.2], "600 K": [3.4, 3.4, 3.4, 3.6], "900 K": [3.8, 3.8, 3.8, 4.0]}, "seebeck_mass_in_electron_masses": {"300 K": [6.0, 6.0, 6.0, 5.7], "600 K": [4.7, 4.7, 4.7, 4.3], "900 K": [3.8, 3.8, 3.8, 3.5]}, "highest_power_factor_over_relaxation_time_1e10_W_per_m_K2_s": {"300 K": 19, "600 K": 28, "900 K": 31}, "doping_at_that_power_factor_per_cm3": {"300 K": 7e+20, "600 K": 1e+21, "900 K": 1e+21}, "seebeck_coefficient_at_that_power_factor_microvolt_per_K": {"300 K": 167, "600 K": 188, "900 K": 211}, "gap_of_these_bands_eV": 7.36}, "ground_state": {"method": "r²SCAN", "program": "dft", "energy_above_hull_meV_per_atom": 7, "magnetic_order": "none"}, "notes_on_the_results": {"notes": ["The bands are r²SCAN's, corrected by a fit to HSE06's own levels at 64 k-points. Near the edges the fit misses a point that is left out of it by about 23 meV, on average.", "The bands have a gap of 7.36 eV, against a gap of 5.39 eV in r²SCAN with spin–orbit coupling. HSE06 places f bands only roughly, so these results would be unreliable if the narrow f bands of La lay near a band edge, which this calculation doesn't tell.", "Within 0.3 eV of their top, the valence bands have maxima at a point near k = (0, 0.64, 0) (2 valleys) and at the zone-boundary point k = (0, 1, 0) (one valley, 0.23 eV lower). Here k is in the reciprocal axes of the conventional cell. Near the conduction band's bottom the fit misses one of HSE06's own levels by 68 meV. Valleys with a barrier of under 15 meV between them count as one.", "The values without an axis are for grains of all orientations side by side. In so low a symmetry the axes are the conductivity's principal ones, which are found anew at each doping and temperature. It can conduct under 5% as well along the third as it does at best, so the coefficient there is of little use.", "The highest power factor is sought among the dopings of 10¹⁷ to 10²¹ per cm³ that give the coefficient the carriers' own sign, and leave the Fermi level within 0.5 eV of the gap. At 600 and 900 K it is still rising at one of those limits."], "on_the_method": {"known_error": "In our only tests with gaps over 1 eV in r²SCAN, on three oxides and TiCoSb, whose gaps reach 2.2 eV, it fell short of all 14 measured coefficients, typically by a third."}}, "run_times": {"this_property": ["r²SCAN+SOC single point with band energies, 6 runs (20 atoms, 48 k-points): from 12 s (bands at 10 k-points) to 35 s (bands at 86 k-points) on 16 vCPUs (AMD EPYC), summing to 2.7 min.", "Gaussian-process model of a hybrid's correction to the bands, 5 runs: 2 to 5 s each on 4 vCPUs (AMD EPYC), summing to 19 s.", "HSE06+SOC single point with band energies, 4 runs (20 atoms, 3×3×3 k-mesh, light settings): from 1.9 min (bands at 12 k-points) to 2.5 min (bands at 18 k-points) on 16 vCPUs (AMD EPYC), summing to 8.4 min.", "BoltzTraP2, band interpolation and Boltzmann transport (20 atoms, 22 bands, 304 irreducible k-points): 13 s on 4 vCPUs (AMD EPYC).", "BoltzTraP2, band interpolation and search for valleys (20 atoms, 22 bands, 304 irreducible k-points): 3 s on 4 vCPUs (AMD EPYC).", "Together these used 3.0 vCPU-hours."]}}